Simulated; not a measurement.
{"material": "β-Al₀.₇₅In₀.₂₅GaO₃/β-Al₁.₂₅Ga₀.₇₅O₃ on β-Al₁.₂₅Ga₀.₇₅O₃(010)", "family": "junctions of β-Ga₂O₃'s alloys", "design": {"substrate": "beta-Al1.25Ga0.75O3", "face": "010", "first": "beta-Al0.75In0.25GaO3", "second": "beta-Al1.25Ga0.75O3"}, "junction": "β-Al₀.₇₅In₀.₂₅GaO₃/β-Al₁.₂₅Ga₀.₇₅O₃ on β-Al₁.₂₅Ga₀.₇₅O₃(010)", "structure": "β-gallia", "substrate": "β-Al₁.₂₅Ga₀.₇₅O₃", "face": "(010)", "method": {"program": "dft", "version": "0.2.0 for most permittivities and relaxations of superlattices", "settings": "PAW at 520 eV. Each layer is relaxed in r²SCAN as a strained bulk crystal. Its band edges are those of a dielectric-dependent hybrid, which is PBE0 with its share of exact exchange set once to the inverse of the layer's electronic permittivity in r²SCAN. r²SCAN adds the shifts from a finer k-mesh and from spin–orbit coupling. The potentials at the atoms of an r²SCAN superlattice line up the two layers, whose middles are held while the interfaces relax, and the barriers are the mean of its two interfaces'."}, "check_against_measurements": {"summary": "The barrier for electrons was compared with 10 measured junctions of β-(Al,Ga)₂O₃ on β-Ga₂O₃ (Bhuiyan et al., 2020, 2021 and 2023; Wakabayashi et al., 2018), each a valence offset from photoemission plus measured gaps, with up to 52% Al, which was rounded to eighths. Its mean error was 0.07 eV in a value and 0.12 eV in a change between two junctions, but nine of the ten come from one laboratory and are uncertain by 0.15 to 0.2 eV, and four are on (100), which isn't offered here since its calculated value depends by up to 0.2 eV on where the alloy's cell is cut. The barrier for holes, on which the type of alignment rests, failed its check, and the face's effect, alloys with In or more Al, other substrates and the gaps are unchecked.", "properties": {"barrier for electrons": {"bar": "met", "least_change_taken_as_resolved": "0.2 eV"}}, "failed": {"barrier for holes": "an error in a change of 0.133 eV, against a bar of 0.06 and 0.125 for predicting no change"}}, "warnings": "An alloy is one small ordered cell, the interfaces are undoped, and the atoms don't vibrate. Whether a layer could be grown, or would relax its strain, separate or take another structure, is untested.", "definitions": "The barrier for electrons is the second layer's conduction edge less the first's, and that for holes is the first's valence edge less the second's. Of the four methods, the last is the result, and the only one that the check against measurements speaks of. The substrate only sets the lattice in the plane. Strain is positive under tension, against a lattice that in an alloy is interpolated linearly between calculated ones.", "barriers_from_the_first_layer_into_the_second_eV": {"r²SCAN": {"electrons": 0.812, "holes": -0.029}, "HSE06": {"electrons": 0.806, "holes": 0.008}, "dielectric-dependent hybrid": {"electrons": 0.893, "holes": 0.163}, "that hybrid with spin–orbit coupling": {"electrons": 0.893, "holes": 0.162}}, "calculated_alignment": "straddling (type I)", "layers": [{"material": "β-Al₀.₇₅In₀.₂₅GaO₃", "is_an_ordered_model_of_an_alloy": true, "strains_along_the_cell_vectors_in_the_plane_percent": [-1.73, -2.39], "principal_strains_in_the_plane_percent": [-2.76, -1.58], "strain_along_the_growth_percent": 0.88, "mean_bonds_A": {"In–O": 2.112, "Al–O": 1.933, "Ga–O in tetrahedra": 1.831}, "electronic_permittivity_r2scan": 3.47, "share_of_exact_exchange": 0.288, "orbitals_of_the_edges_r2scan": {"valence": {"O 2p": 0.982, "Ga 3d": 0.01}, "conduction": {"O 2s": 0.301, "O 2p": 0.075, "In 5s": 0.142, "Al 3s": 0.119, "Ga 4s": 0.35, "Ga 4p": 0.006}}, "gap_eV": {"r²SCAN": 3.451, "HSE06": 4.563, "dielectric-dependent hybrid": 5.681, "that hybrid with spin–orbit coupling": 5.682}, "structure_before_relaxing_A": {"symbols": ["O", "O", "O", "O", "O", "O", "O", "O", "O", "O", "O", "O", "In", "Al", "Al", "Al", "Ga", "Ga", "Ga", "Ga"], "cell": [[5.69, 0.0, 0.0], [-2.888699, 11.621361, 0.0], [0.0, 0.0, 3.077276]], "positions": [[0.149265, 1.917525, 0.0], [2.703725, 2.010496, 0.0], [0.029535, 5.764195, 0.0], [2.771766, 5.857166, 0.0], [0.097576, 9.610866, 0.0], [2.652036, 9.703837, 0.0], [4.216115, 0.046485, 1.538638], [1.541925, 3.800185, 1.538638], [4.096386, 3.893156, 1.538638], [-1.295085, 7.728205, 1.538638], [1.259375, 7.821176, 1.538638], [-1.414815, 11.574876, 1.538638], [2.921182, 3.951263, 0.0], [-0.119882, 7.670099, 0.0], [1.324468, 1.859418, 1.538638], [1.476833, 9.761944, 1.538638], [4.263567, 1.045923, 0.0], [-1.462266, 10.575439, 0.0], [-0.017917, 4.764758, 1.538638], [2.819217, 6.856603, 1.538638]]}, "structure_after_relaxing_A": {"symbols": ["O", "O", "O", "O", "O", "O", "O", "O", "O", "O", "O", "O", "In", "Al", "Al", "Al", "Ga", "Ga", "Ga", "Ga"], "cell": [[5.69, 0.0, 0.0], [-2.888699, 11.621361, 0.0], [0.0, 0.0, 3.063698]], "positions": [[0.150743, 1.782603, 0.0], [2.605323, 1.832211, 0.0], [0.066777, 5.901387, 0.0], [2.812054, 6.052075, 0.0], [0.117956, 9.617648, 0.0], [2.593124, 9.656728, 0.0], [4.209238, -0.058976, 1.531849], [1.438065, 3.690875, 1.531849], [4.293815, 3.818719, 1.531849], [-1.195411, 7.814987, 1.531849], [1.223317, 7.90175, 1.531849], [-1.476212, 11.539881, 1.531849], [2.928129, 3.962904, 0.0], [-0.07839, 7.748149, 0.0], [1.253202, 1.752602, 1.531849], [1.442073, 9.763291, 1.531849], [4.226423, 0.950558, 0.0], [-1.496132, 10.540734, 0.0], [0.041822, 4.887103, 1.531849], [2.857092, 7.058384, 1.531849]]}}, {"material": "β-Al₁.₂₅Ga₀.₇₅O₃", "is_an_ordered_model_of_an_alloy": true, "strains_along_the_cell_vectors_in_the_plane_percent": [0.0, 0.0], "principal_strains_in_the_plane_percent": [0.0, 0.0], "strain_along_the_growth_percent": -0.57, "mean_bonds_A": {"Al–O": 1.927, "Al–O in tetrahedra": 1.781, "Ga–O in tetrahedra": 1.835}, "electronic_permittivity_r2scan": 3.24, "share_of_exact_exchange": 0.308, "orbitals_of_the_edges_r2scan": {"valence": {"O 2p": 0.981, "Al 3p": 0.006, "Ga 4p": 0.006}, "conduction": {"O 2s": 0.307, "O 2p": 0.067, "Al 3s": 0.23, "Al 3p": 0.005, "Ga 4s": 0.38, "Ga 4p": 0.01}}, "gap_eV": {"r²SCAN": 4.235, "HSE06": 5.377, "dielectric-dependent hybrid": 6.737, "that hybrid with spin–orbit coupling": 6.737}, "structure_before_relaxing_A": {"symbols": ["O", "O", "O", "O", "O", "O", "O", "O", "O", "O", "O", "O", "Al", "Al", "Al", "Al", "Al", "Ga", "Ga", "Ga"], "cell": [[5.69, 0.0, 0.0], [-2.888699, 11.621361, 0.0], [0.0, 0.0, 2.958]], "positions": [[0.149265, 1.917525, 0.0], [2.703725, 2.010496, 0.0], [0.029535, 5.764195, 0.0], [2.771766, 5.857166, 0.0], [0.097576, 9.610866, 0.0], [2.652036, 9.703837, 0.0], [4.216115, 0.046485, 1.479], [1.541925, 3.800185, 1.479], [4.096386, 3.893156, 1.479], [-1.295085, 7.728205, 1.479], [1.259375, 7.821176, 1.479], [-1.414815, 11.574876, 1.479], [2.921182, 3.951263, 0.0], [-0.119882, 7.670099, 0.0], [1.324468, 1.859418, 1.479], [1.476833, 9.761944, 1.479], [4.263567, 1.045923, 0.0], [-1.462266, 10.575439, 0.0], [-0.017917, 4.764758, 1.479], [2.819217, 6.856603, 1.479]]}, "structure_after_relaxing_A": {"symbols": ["O", "O", "O", "O", "O", "O", "O", "O", "O", "O", "O", "O", "Al", "Al", "Al", "Al", "Al", "Ga", "Ga", "Ga"], "cell": [[5.69, 0.0, 0.0], [-2.888699, 11.621361, 0.0], [0.0, 0.0, 2.941221]], "positions": [[0.150549, 1.861105, 0.0], [2.727478, 1.99908, 0.0], [0.030215, 5.834666, 0.0], [2.775337, 5.778003, 0.0], [0.118045, 9.607314, 0.0], [2.59778, 9.730571, 0.0], [4.224219, 0.06163, 1.47061], [1.553228, 3.747979, 1.47061], [4.06484, 3.881593, 1.47061], [-1.25871, 7.746146, 1.47061], [1.246968, 7.859788, 1.47061], [-1.407403, 11.629872, 1.47061], [2.903118, 3.918399, 0.0], [-0.085425, 7.684966, 0.0], [1.33373, 1.841917, 1.47061], [1.442617, 9.802208, 1.47061], [4.267083, 1.048556, 0.0], [-1.47638, 10.563052, 0.0], [-0.021766, 4.75101, 1.47061], [2.827485, 6.865759, 1.47061]]}}], "superlattice": {"thicknesses_A": {"β-Al₀.₇₅In₀.₂₅GaO₃": 10.7, "β-Al₁.₂₅Ga₀.₇₅O₃": 10.3}, "atoms_held": [2, 5, 9, 12, 16, 19, 22, 25, 29, 32, 36, 39, 44, 47, 50, 53, 58, 61, 64, 67, 71, 74, 78, 81, 85, 88, 93, 96, 100, 103, 107, 110, 113, 116, 121, 124, 127, 130, 135, 138], "structure_before_relaxing_A": {"symbols": ["O", "O", "O", "O", "O", "O", "O", "O", "O", "O", "O", "O", "O", "O", "O", "O", "O", "O", "O", "O", "O", "O", "O", "O", "O", "O", "O", "O", "O", "O", "O", "O", "O", "O", "O", "O", "O", "O", "O", "O", "O", "O", "In", "In", "In", "In", "Al", "Al", "Al", "Al", "Al", "Al", "Al", "Al", "Al", "Al", "Ga", "Ga", "Ga", "Ga", "Ga", "Ga", "Ga", "Ga", "Ga", "Ga", "Ga", "Ga", "Ga", "Ga", "O", "O", "O", "O", "O", "O", "O", "O", "O", "O", "O", "O", "O", "O", "O", "O", "O", "O", "O", "O", "O", "O", "O", "O", "O", "O", "O", "O", "O", "O", "O", "O", "O", "O", "O", "O", "O", "O", "O", "O", "O", "O", "Al", "Al", "Al", "Al", "Al", "Al", "Al", "Al", "Al", "Al", "Al", "Al", "Al", "Al", "Al", "Al", "Al", "Ga", "Ga", "Ga", "Ga", "Ga", "Ga", "Ga", "Ga", "Ga", "Ga", "Ga"], "cell": [[5.69, 0.0, 0.0], [-2.888699, 11.621361, 0.0], [0.0, 0.0, 21.017217]], "positions": [[0.150743, 1.782603, 0.0], [0.150743, 1.782603, 3.063698], [0.150743, 1.782603, 6.127396], [0.150743, 1.782603, 9.191094], [2.605323, 1.832211, 3.063698], [2.605323, 1.832211, 6.127396], [2.605323, 1.832211, 9.191094], [0.066777, 5.901387, 0.0], [0.066777, 5.901387, 3.063698], [0.066777, 5.901387, 6.127396], [0.066777, 5.901387, 9.191094], [2.812054, 6.052075, 3.063698], [2.812054, 6.052075, 6.127396], [2.812054, 6.052075, 9.191094], [0.117956, 9.617648, 0.0], [0.117956, 9.617648, 3.063698], [0.117956, 9.617648, 6.127396], [0.117956, 9.617648, 9.191094], [2.593124, 9.656728, 3.063698], [2.593124, 9.656728, 6.127396], [2.593124, 9.656728, 9.191094], [1.320539, 11.562385, 1.531849], [1.320539, 11.562385, 4.595547], [1.320539, 11.562385, 7.659245], [1.438065, 3.690875, 1.531849], [1.438065, 3.690875, 4.595547], [1.438065, 3.690875, 7.659245], [1.438065, 3.690875, 10.722943], [4.293815, 3.818719, 1.531849], [4.293815, 3.818719, 4.595547], [4.293815, 3.818719, 7.659245], [-1.195411, 7.814987, 1.531849], [-1.195411, 7.814987, 4.595547], [-1.195411, 7.814987, 7.659245], [-1.195411, 7.814987, 10.722943], [1.223317, 7.90175, 1.531849], [1.223317, 7.90175, 4.595547], [1.223317, 7.90175, 7.659245], [-1.476212, 11.539881, 1.531849], [-1.476212, 11.539881, 4.595547], [-1.476212, 11.539881, 7.659245], [-1.476212, 11.539881, 10.722943], [2.928129, 3.962904, 0.0], [2.928129, 3.962904, 3.063698], [2.928129, 3.962904, 6.127396], [2.928129, 3.962904, 9.191094], [-0.07839, 7.748149, 3.063698], [-0.07839, 7.748149, 6.127396], [-0.07839, 7.748149, 9.191094], [1.253202, 1.752602, 1.531849], [1.253202, 1.752602, 4.595547], [1.253202, 1.752602, 7.659245], [1.442073, 9.763291, 1.531849], [1.442073, 9.763291, 4.595547], [1.442073, 9.763291, 7.659245], [1.442073, 9.763291, 10.722943], [4.226423, 0.950558, 0.0], [4.226423, 0.950558, 3.063698], [4.226423, 0.950558, 6.127396], [4.226423, 0.950558, 9.191094], [-1.496132, 10.540734, 3.063698], [-1.496132, 10.540734, 6.127396], [-1.496132, 10.540734, 9.191094], [0.041822, 4.887103, 1.531849], [0.041822, 4.887103, 4.595547], [0.041822, 4.887103, 7.659245], [2.857092, 7.058384, 1.531849], [2.857092, 7.058384, 4.595547], [2.857092, 7.058384, 7.659245], [2.857092, 7.058384, 10.722943], [0.150549, 1.861105, 12.193554], [0.150549, 1.861105, 15.134775], [0.150549, 1.861105, 18.075996], [2.727478, 1.99908, 12.193554], [2.727478, 1.99908, 15.134775], [2.727478, 1.99908, 18.075996], [2.727478, 1.99908, 0.0], [0.030215, 5.834666, 12.193554], [0.030215, 5.834666, 15.134775], [0.030215, 5.834666, 18.075996], [2.775337, 5.778003, 12.193554], [2.775337, 5.778003, 15.134775], [2.775337, 5.778003, 18.075996], [2.775337, 5.778003, 0.0], [0.118045, 9.607314, 12.193554], [0.118045, 9.607314, 15.134775], [0.118045, 9.607314, 18.075996], [2.59778, 9.730571, 12.193554], [2.59778, 9.730571, 15.134775], [2.59778, 9.730571, 18.075996], [2.59778, 9.730571, 0.0], [4.224219, 0.06163, 10.722943], [4.224219, 0.06163, 13.664164], [4.224219, 0.06163, 16.605385], [4.224219, 0.06163, 19.546606], [1.553228, 3.747979, 13.664164], [1.553228, 3.747979, 16.605385], [1.553228, 3.747979, 19.546606], [4.06484, 3.881593, 10.722943], [4.06484, 3.881593, 13.664164], [4.06484, 3.881593, 16.605385], [4.06484, 3.881593, 19.546606], [-1.25871, 7.746146, 13.664164], [-1.25871, 7.746146, 16.605385], [-1.25871, 7.746146, 19.546606], [1.246968, 7.859788, 10.722943], [1.246968, 7.859788, 13.664164], [1.246968, 7.859788, 16.605385], [1.246968, 7.859788, 19.546606], [1.481296, 0.008511, 13.664164], [1.481296, 0.008511, 16.605385], [1.481296, 0.008511, 19.546606], [2.903118, 3.918399, 12.193554], [2.903118, 3.918399, 15.134775], [2.903118, 3.918399, 18.075996], [-0.085425, 7.684966, 12.193554], [-0.085425, 7.684966, 15.134775], [-0.085425, 7.684966, 18.075996], [-0.085425, 7.684966, 0.0], [1.33373, 1.841917, 10.722943], [1.33373, 1.841917, 13.664164], [1.33373, 1.841917, 16.605385], [1.33373, 1.841917, 19.546606], [1.442617, 9.802208, 13.664164], [1.442617, 9.802208, 16.605385], [1.442617, 9.802208, 19.546606], [4.267083, 1.048556, 12.193554], [4.267083, 1.048556, 15.134775], [4.267083, 1.048556, 18.075996], [-1.47638, 10.563052, 12.193554], [-1.47638, 10.563052, 15.134775], [-1.47638, 10.563052, 18.075996], [-1.47638, 10.563052, 0.0], [-0.021766, 4.75101, 10.722943], [-0.021766, 4.75101, 13.664164], [-0.021766, 4.75101, 16.605385], [-0.021766, 4.75101, 19.546606], [2.827485, 6.865759, 13.664164], [2.827485, 6.865759, 16.605385], [2.827485, 6.865759, 19.546606]]}, "structure_after_relaxing_A": {"symbols": ["O", "O", "O", "O", "O", "O", "O", "O", "O", "O", "O", "O", "O", "O", "O", "O", "O", "O", "O", "O", "O", "O", "O", "O", "O", "O", "O", "O", "O", "O", "O", "O", "O", "O", "O", "O", "O", "O", "O", "O", "O", "O", "In", "In", "In", "In", "Al", "Al", "Al", "Al", "Al", "Al", "Al", "Al", "Al", "Al", "Ga", "Ga", "Ga", "Ga", "Ga", "Ga", "Ga", "Ga", "Ga", "Ga", "Ga", "Ga", "Ga", "Ga", "O", "O", "O", "O", "O", "O", "O", "O", "O", "O", "O", "O", "O", "O", "O", "O", "O", "O", "O", "O", "O", "O", "O", "O", "O", "O", "O", "O", "O", "O", "O", "O", "O", "O", "O", "O", "O", "O", "O", "O", "O", "O", "Al", "Al", "Al", "Al", "Al", "Al", "Al", "Al", "Al", "Al", "Al", "Al", "Al", "Al", "Al", "Al", "Al", "Ga", "Ga", "Ga", "Ga", "Ga", "Ga", "Ga", "Ga", "Ga", "Ga", "Ga"], "cell": [[5.69, 0.0, 0.0], [-2.888699, 11.621361, 0.0], [0.0, 0.0, 21.017217]], "positions": [[0.153089, 1.84681, 0.029945], [0.147381, 1.798606, 3.077508], [0.150743, 1.782603, 6.127396], [0.151836, 1.840017, 9.191038], [2.603066, 1.838005, 3.082937], [2.605323, 1.832211, 6.127396], [2.616141, 1.84844, 9.179361], [0.035042, 5.860923, 0.016911], [0.063505, 5.902148, 3.071019], [0.066777, 5.901387, 6.127396], [0.036791, 5.852568, 9.203427], [2.810497, 6.047153, 3.080569], [2.812054, 6.052075, 6.127396], [2.788995, 6.025436, 9.145832], [0.11817, 9.618803, 0.029733], [0.119791, 9.622638, 3.073479], [0.117956, 9.617648, 6.127396], [0.11629, 9.612958, 9.194621], [2.594686, 9.65116, 3.074226], [2.593124, 9.656728, 6.127396], [2.587864, 9.691801, 9.174275], [1.320505, 11.573568, 1.549544], [1.320539, 11.562385, 4.595547], [1.318101, 11.56943, 7.66554], [1.454323, 3.698144, 1.537786], [1.438065, 3.690875, 4.595547], [1.454167, 3.69527, 7.672547], [1.506661, 3.717077, 10.835807], [4.301691, 3.798226, 1.530748], [4.293815, 3.818719, 4.595547], [4.290154, 3.811306, 7.674517], [-1.196524, 7.821993, 1.555155], [-1.195411, 7.814987, 4.595547], [-1.193657, 7.813342, 7.659147], [-1.231329, 7.777409, 10.693994], [1.216935, 7.901322, 1.553418], [1.223317, 7.90175, 4.595547], [1.220382, 7.900495, 7.660787], [-1.478785, 11.560929, 1.565131], [-1.476212, 11.539881, 4.595547], [-1.477008, 11.555653, 7.648657], [-1.444251, 11.582143, 10.673105], [2.951574, 3.967294, -0.016358], [2.934219, 3.965714, 3.062168], [2.928129, 3.962904, 6.127396], [2.953603, 3.960446, 9.238834], [-0.075416, 7.747838, 3.074059], [-0.07839, 7.748149, 6.127396], [-0.08209, 7.719485, 9.192377], [1.262385, 1.774462, 1.55855], [1.253202, 1.752602, 4.595547], [1.261377, 1.771711, 7.65209], [1.434892, 9.770084, 1.556768], [1.442073, 9.763291, 4.595547], [1.439092, 9.765576, 7.655667], [1.441528, 9.779821, 10.688622], [4.244541, 0.972223, 0.028916], [4.226046, 0.965099, 3.076173], [4.226423, 0.950558, 6.127396], [4.243291, 0.961319, 9.194885], [-1.497185, 10.53736, 3.076205], [-1.496132, 10.540734, 6.127396], [-1.489157, 10.547553, 9.167611], [0.04783, 4.871906, 1.554665], [0.041822, 4.887103, 4.595547], [0.046485, 4.873467, 7.652344], [2.855543, 7.072159, 1.567973], [2.857092, 7.058384, 4.595547], [2.856783, 7.061648, 7.64876], [2.838786, 6.954435, 10.714081], [0.151137, 1.803636, 12.188797], [0.150549, 1.861105, 15.134775], [0.151577, 1.817173, 18.068052], [2.724144, 1.975463, 12.194265], [2.727478, 1.99908, 15.134775], [2.719669, 1.979417, 18.074696], [2.615772, 1.852877, 0.047238], [0.051973, 5.876591, 12.202117], [0.030215, 5.834666, 15.134775], [0.052431, 5.877554, 18.049517], [2.781548, 5.800817, 12.15358], [2.775337, 5.778003, 15.134775], [2.782575, 5.803446, 18.106571], [2.788575, 6.029243, 0.0799], [0.115889, 9.60516, 12.193132], [0.118045, 9.607314, 15.134775], [0.117117, 9.611066, 18.061432], [2.598254, 9.69435, 12.17657], [2.59778, 9.730571, 15.134775], [2.603387, 9.695485, 18.07804], [2.589602, 9.688404, 0.048735], [4.213557, -0.003757, 10.759161], [4.224911, 0.051728, 13.671422], [4.224219, 0.06163, 16.605385], [4.216799, 0.000354, 19.491105], [1.550129, 3.747006, 13.669758], [1.553228, 3.747979, 16.605385], [1.506188, 3.72425, 19.416386], [4.177477, 3.854572, 10.909328], [4.065277, 3.893408, 13.691194], [4.06484, 3.881593, 16.605385], [4.181971, 3.850247, 19.347309], [-1.262306, 7.746235, 13.66185], [-1.25871, 7.746146, 16.605385], [-1.231836, 7.786444, 19.554589], [1.233671, 7.880105, 10.693082], [1.247666, 7.861764, 13.665383], [1.246968, 7.859788, 16.605385], [1.232412, 7.884715, 19.555244], [1.480356, -0.00953, 13.650634], [1.481296, 0.008511, 16.605385], [1.445125, -0.034313, 19.573395], [2.898605, 3.911632, 12.245025], [2.903118, 3.918399, 15.134775], [2.895072, 3.917166, 18.025008], [-0.085793, 7.710876, 12.19177], [-0.085425, 7.684966, 15.134775], [-0.081766, 7.711571, 18.064704], [-0.081043, 7.725098, 0.02943], [1.295008, 1.793897, 10.701636], [1.33022, 1.82214, 13.655814], [1.33373, 1.841917, 16.605385], [1.299875, 1.797474, 19.544555], [1.444306, 9.798657, 13.660834], [1.442617, 9.802208, 16.605385], [1.441575, 9.785876, 19.557714], [4.257301, 1.027088, 12.195835], [4.267083, 1.048556, 15.134775], [4.258519, 1.044025, 18.066876], [-1.485095, 10.549115, 12.17049], [-1.47638, 10.563052, 15.134775], [-1.483148, 10.556822, 18.077774], [-1.490043, 10.546622, 0.052792], [0.016102, 4.810165, 10.727984], [-0.022597, 4.76355, 13.655394], [-0.021766, 4.75101, 16.605385], [0.014816, 4.812266, 19.518457], [2.82496, 6.864065, 13.654899], [2.827485, 6.865759, 16.605385], [2.839156, 6.965463, 19.534676]]}}, "run_times": ["r²SCAN relaxation of a strained layer in the DFT code, 2 runs (20 atoms): 28 to 59 s each on 16 vCPUs (AMD EPYC, Intel Xeon).", "r²SCAN bands and permittivity of a strained layer in the DFT code, 2 runs (20 atoms): 71 to 115 s each on 16 vCPUs (AMD EPYC, Intel Xeon).", "r²SCAN, HSE06, dielectric-dependent hybrid and spin–orbit levels of a strained layer in the DFT code, 2 runs (20 atoms): 102 to 182 s each on 16 vCPUs (AMD EPYC).", "r²SCAN relaxation of the superlattice (140 atoms): 99 s on 16 vCPUs (AMD EPYC)."]}